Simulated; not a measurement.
{"formula": "LaScMoO6", "space_group": "P312", "property": "Raman spectrum", "method": {"name": "harmonic modes at Γ, from force constants, Born charges and Raman tensors by perturbation theory in r²SCAN, with Placzek's formula for a powder's areas at 532 nm and 300 K, off resonance", "program": "The DFT code, with our own scripts for the modes, their symmetries and their areas", "known_error": "In our tests on 40 insulators, half of 110 measured Raman lines were met within 1.4%, and nine in ten within 7%; the line of largest area was the one that is measured strongest in 8 of 10 crystals (whose spectra we took from memory), and no efficiency was set against a measured one."}, "notes": ["Strongest means of largest area. Widths aren't calculated, and a narrow line may stand taller.", "Only a few kinds of bond are examined in naming a mode's motion, so it may also stretch others.", "Polar modes are given at their transverse frequencies, with only the Raman area that is scattered within about 15 cm⁻¹ of those. Their longitudinal and oblique waves scatter at other frequencies, and are left out of the lines, the total and the shares.", "Stability away from Γ wasn't calculated.", "The remaining notes are on the crystal's structure and ground state.", "The gap in r²SCAN is typically 20 to 30% too narrow, by our tests."], "caution": "Some of these results are doubtful; see the notes after them.", "values": {"lines_allowed_by_symmetry": 11, "strongest_line_cm-1": 769, "strongest_line_percent_of_area": 36, "strongest_line_efficiency_1e-9_per_cm_per_sr": 520, "total_efficiency_1e-9_per_cm_per_sr": 1500, "lines": [{"frequency_cm-1": 118, "symmetry": "E", "area_percent_of_strongest": 7, "kinetic_energy_and_motion": "La 61%, O 24%"}, {"frequency_cm-1": 198, "symmetry": "E", "area_percent_of_strongest": 23, "kinetic_energy_and_motion": "O 97%"}, {"frequency_cm-1": 272, "symmetry": "E", "area_percent_of_strongest": 1, "kinetic_energy_and_motion": "O 62%, Sc 21%, Mo 15%"}, {"frequency_cm-1": 317, "symmetry": "A1", "area_percent_of_strongest": 12, "kinetic_energy_and_motion": "O 100%"}, {"frequency_cm-1": 354, "symmetry": "E", "area_percent_of_strongest": 13, "kinetic_energy_and_motion": "Sc 56%, Mo 28%, O 16%"}, {"frequency_cm-1": 389, "symmetry": "E", "area_percent_of_strongest": 4, "kinetic_energy_and_motion": "O 86%"}, {"frequency_cm-1": 450, "symmetry": "E", "area_percent_of_strongest": 16, "kinetic_energy_and_motion": "O 96%"}, {"frequency_cm-1": 508, "symmetry": "E", "area_percent_of_strongest": 7, "kinetic_energy_and_motion": "O 99%; stretches Mo–O"}, {"frequency_cm-1": 581, "symmetry": "E", "area_percent_of_strongest": 90, "kinetic_energy_and_motion": "O 94%; stretches Mo–O"}, {"frequency_cm-1": 601, "symmetry": "A1", "area_percent_of_strongest": 6, "kinetic_energy_and_motion": "O 100%"}, {"frequency_cm-1": 769, "symmetry": "A1", "area_percent_of_strongest": 100, "kinetic_energy_and_motion": "O 100%; stretches Mo–O"}], "optical_modes_by_where_symmetry_allows_them": {"Raman": "3A1", "infrared": "5A2", "Raman and infrared": "8E"}, "mean_electronic_permittivity": 4.76}, "structure": {"cell": {"a": 5.301, "c": 5.112}, "sites": [["La", "1a", 0, 0, 0], ["Sc", "1d", "1/3", "2/3", 0.5], ["Mo", "1f", "2/3", "1/3", 0.5], ["O", "6l", 0.3808, 0.0236, 0.7123]], "relaxed_in": "r²SCAN", "starting_structure": "a calculated one from the Alexandria database"}, "ground_state": {"method": "r²SCAN", "program": "dft", "energy_above_hull_meV_per_atom": 66, "magnetic_order": "none"}, "notes_on_the_results": {"notes": ["The line at 581 cm⁻¹ is 90% as strong as the strongest, so a small error could make them change places.", "In the vibration at 769 cm⁻¹, with the largest move of an atom taken as 0.1 Å, the first-order changes of length include +0.10 Å for Mo–O (1.92 Å long) and −0.07 Å for La–O (2.45 Å long).", "With a least direct gap of only 2.95 eV in r²SCAN, the Raman strengths are rough, and in our test a gap of 1.2 eV gave ZnO the wrong strongest line. They grow fast as a gap narrows, so any error in the gap shows in them, and a laser of 2.33 eV that is near the real gap, or above it, gives other strengths, by resonance."]}, "run_times": {"this_property": ["r²SCAN DFPT Γ-point phonons, permittivity and Born charges with their ground state (9 atoms, 150 k-points, further k-points of its own for the field's response): 31 s on 16 vCPUs (Intel Xeon).", "r²SCAN DFPT Raman tensors and χ⁽²⁾ with their ground state (9 atoms, 5×5×5 k-mesh, further k-points of its own for the field's response): 61 s on 16 vCPUs (Intel Xeon).", "Together these used 25 vCPU-minutes."]}}